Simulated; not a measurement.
{"formula": "CuAlTe2", "space_group": "I-42d", "property": "point defect", "of": {"defect": "Si on Al's site"}, "method": {"name": "DD-RSH-CAM supercell at one k-point, with the atoms held where r²SCAN+rVV10 left them after a search in PBEsol, and corrected for its size", "program": "VASP 6.6.1, with our DFT code for the band gap and the permittivities, and pydefect 0.10.1 for the correction", "known_error": "Seventeen donors' levels were 0.19 eV from measured ones on average, but the six deeper than 0.1 eV were 0.4 off and the worst 1.7."}, "notes": ["Charges from +1 to −3 were calculated, in a supercell of 48 atoms whose images lie 11.2 Å apart. There, at one mean-value k-point, away from Γ, VASP relaxed 18 defect structures with PBEsol, and then, with r²SCAN+rVV10, the best at each charge that the defect held. A relaxation stops, often at its first step in the second functional, once it is predicted to gain under 4 meV more in the first or 8 meV in the second, and that gain is counted. One that runs out of steps may have up to 50 meV left. The size correction (after Kumagai and Oba) uses a static permittivity of 9.9 to 10.3 by axis.", "The remaining notes are on the crystal's structure and ground state.", "r²SCAN+rVV10 puts Cu's and Ag's filled d levels too high, so such a compound's gap is typically 0.6 to 1.1 eV too narrow, and can close.", "With spin–orbit coupling a gap in r²SCAN+rVV10 is usually too narrow, so it needn't be nearer the real one than the gap without."], "caution": "Some of these results are doubtful; see the notes after them.", "values": {"host_band_gap_eV": 2.58, "stable_charges": [1, 0, -1], "transition_levels": [{"charges": "+1/0", "above_valence_band_eV": 1.44, "below_conduction_band_eV": 1.14}, {"charges": "0/-1", "above_valence_band_eV": 1.56, "below_conduction_band_eV": 1.02}]}, "structure": {"cell": {"a": 6.014, "c": 11.955}, "sites": [["Cu", "4a", 0, 0, 0], ["Al", "4b", 0, 0, 0.5], ["Te", "8d", 0.2408, 0.25, 0.125]], "relaxed_in": "r²SCAN+rVV10", "starting_structure": "a calculated one from the Materials Project"}, "ground_state": {"method": "r²SCAN+rVV10", "program": "our DFT code", "energy_above_hull_meV_per_atom": 0, "magnetic_order": "none"}, "notes_on_the_results": {"notes": ["VASP then ran DD-RSH-CAM on five of the defect's structures and on the perfect cell, with the atoms held. Those are the states that were stable in r²SCAN or might become so, and the hybrid hasn't tested any other charge. The valence-band top is the perfect cell's highest level, moved by r²SCAN's step from its k-point to the true top, and the gap of 2.6 eV is DD-RSH-CAM's by our DFT code. These values leave out spin–orbit coupling, which narrows the ground state's gap by 0.16 eV. DD-RSH-CAM's share of exact exchange falls from 100% at short range to 12% at long range, which is the inverse of the crystal's electronic permittivity, and is half way between at 0.4 Å. In our tests DD-RSH-CAM gives Cu₂O its measured gap, but makes those of CuCl, CuBr and CuI 0.5 to 0.8 eV too wide.", "As the Fermi level rises through the gap, the defect's charge goes from +1 to 0, then −1. (+1/0) lies 1.44 eV above the valence-band top and 1.14 eV below the conduction-band bottom. (0/−1) lies 1.56 eV above the valence-band top and 1.02 eV below the conduction-band bottom.", "Counting from the valence-band top, the study from r²SCAN+rVV10's energies, in HSE06's gap of 2.3 eV, has (+1/0) at 1.23 eV; (0/−1) at 1.26 eV. That puts (+1/0) 1.03 eV and (0/−1) 1.00 eV below HSE06's conduction-band bottom.", "At a charge of +1, it has 4 Te at 2.58 Å, where Al had 4 Te at 2.63 Å. At a charge of 0, with one unpaired electron and 83% of the atoms' spin on one Si and four Te, it has 4 Te at 2.67 Å, where Al had 4 Te at 2.63 Å. At a charge of −1, it has 2 Cu at 2.65 Å, 3 Te at 2.70 to 2.78 Å and 1 Al at 3.01 Å, where Al had 4 Te at 2.63 Å, and lies 2.0 Å off the site.", "At a charge of −1 it has moved so far that it is really an interstitial beside a vacancy. Only the nearest neighbours are listed, so longer bonds may be left out.", "The charge 0 is stable by only 0.06 eV, which is within this method's error, so it may not be stable at all."]}, "run_times": {"this_property": ["Our DFT code, r²SCAN DFPT permittivity and Born charges with their ground state (8 atoms, 75 k-points, 7×7×7 k-mesh for the density and further k-points of its own for the field's response): 2.1 min on 4 vCPUs (AMD EPYC).", "Our DFT code, RPA@r²SCAN dielectric matrix at one q-point with its ground state (8 atoms, 4 k-points, 902 empty bands, 150 eV screening cutoff): 19 s on 16 vCPUs (AMD EPYC).", "Our DFT code, DD-RSH-CAM single point (8 atoms, 75 k-points): 27 s on 16 vCPUs (AMD EPYC).", "Our DFT code, DD-RSH-CAM's screened stand-in single point with band energies (8 atoms, 75 k-points, bands at 4 k-points): 84 s on 16 vCPUs (Intel Xeon).", "Our DFT code, r²SCAN single point, 2 runs (8 atoms): 8 s (75 k-points) and 12 s (200 k-points) on 4 vCPUs (AMD EPYC).", "Our DFT code, r²SCAN single point with band energies, 3 runs (8 atoms): from 6 s (5×5×5 k-mesh, bands at 4 k-points) to 10 s (75 k-points, bands at 49 k-points) on 4 vCPUs (AMD EPYC), summing to 23 s.", "Our DFT code, HSE06 single point with band energies (8 atoms, 75 k-points, bands at 4 k-points): 73 s on 16 vCPUs (AMD EPYC).", "Our DFT code, r²SCAN DFPT Γ-point phonons, permittivity and Born charges with their ground state (8 atoms, 75 k-points, 7×7×7 k-mesh for the density and further k-points of its own for the field's response): 46 s on 16 vCPUs (AMD EPYC).", "pydefect, finite-size charge corrections, 23 runs: 2 to 3 s each on 4 vCPUs, summing to 56 s.", "Its runs, timed or not, include those on the perfect crystal, and the semilocal search for the defect's structures."]}}